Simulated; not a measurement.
{"formula": "CdCl2", "space_group": "R-3m", "property": "electronic permittivity and Born charges", "method": {"name": "HSE06 perturbation theory, with the ions held, on the structure from r²SCAN+rVV10", "program": "dft", "known_error": "In our tests of HSE06 on 19 crystals without moments, the electronic permittivity was typically 2% from the measured one, and at worst 35% too low."}, "notes": ["The indices and the reflectance, at normal incidence, hold well below the gap and above the vibrations, and the polarisability is by Clausius and Mossotti's relation. A single permittivity is a mean over directions, and the single index and the reflectance follow from the mean electronic permittivity. The principal indices are listed lowest first, and the birefringence is their spread.", "Tensors have x along a and y in the plane of a and b, and a Born tensor is that of the atom at its site's listed position, with a row for each direction of the field.", "The structure's stability wasn't tested in HSE06.", "The remaining notes are on the crystal's structure and ground state.", "The gap of a halide in r²SCAN+rVV10 is typically 25 to 35% too narrow, by our tests."], "values": {"electronic_permittivity": 3.21, "refractive_index": 1.79, "principal_refractive_indices": [1.696, 1.837, 1.837], "birefringence": 0.141, "reflectance_below_the_gap": 0.08, "electronic_polarisability_Å3_per_formula_unit": 7.49, "electronic_permittivity_tensor": [[3.37, 0, 0], [0, 3.37, 0], [0, 0, 2.88]], "born_charges_e": [{"site": "Cd", "mean": 2.32, "tensor": [[2.65, 0, 0], [0, 2.65, 0], [0, 0, 1.66]]}, {"site": "Cl", "mean": -1.16, "tensor": [[-1.32, 0, 0], [0, -1.32, 0], [0, 0, -0.83]]}]}, "measured": ["Measured: refractive index 1.714 (at 589 nm, least principal value).", "Measured: refractive index 1.85 (at 589 nm, middle principal value)."], "structure": {"cell": {"a": 3.833, "c": 17.45}, "sites": [["Cd", "3a", 0, 0, 0], ["Cl", "6c", 0, 0, 0.2511]], "relaxed_in": "r²SCAN+rVV10", "starting_structure": "a measured one from the Crystallography Open Database"}, "ground_state": {"method": "r²SCAN+rVV10", "program": "dft", "energy_above_hull_meV_per_atom": 0, "magnetic_order": "none"}, "run_times": {"this_property": ["HSE06 single point (3 atoms, 32 k-points): 5 s on 16 vCPUs (AMD EPYC).", "HSE06 DFPT permittivity and Born charges with their ground state (3 atoms, 32 k-points, further k-points of its own for the field's response): 17 s on 16 vCPUs (AMD EPYC).", "Together these used 5.9 vCPU-minutes."]}}